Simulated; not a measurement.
{"step": "Hf(HN(CH3)2)(NH2)(Cp)* → Hf(NH2)(Cp)* + HN(CH3)2*", "abbreviations": {"Cp": "cyclopentadienyl, C5H5"}, "face": "HfN(100)", "about": "Part of a network of reactions for the thermal atomic layer deposition of HfN on itself. The slab was cut from the crystal at rev-vdW-DF2's lattice (a = 4.529 Å), and is 6.9 Å thick, with its lowest 50% of atoms held and Hf and N outermost. In rev-vdW-DF2 it had the lowest surface energy of 6 endings with the film's own formula, of 6 low-index faces that aren't polar, each in its smallest cell. In rev-vdW-DF2's tests of this slab with Cl, CO and an adatom, a finer k-mesh than the energies' moved an energy of adsorption by up to 0.02 eV (1.1%), a wider cell (where the site was the same) by 0.01 eV (0.6%), and more held layers by 0.07 eV (3.0%), where the percentages are of those energies' mean size. Its low work function can bring the program's warning of density in the vacuum, but 7.5 Å more vacuum moved the energies of NH₃, NH₂ and Br by at most 0.001 eV (0.1% of their binding). Vibrations are taken on a rigid slab, so by the reduced mass the stretch of a bond to one of its N, other than H's, can be a quarter or more too low.", "method": "Plane-wave PAW DFT in our DFT code. rev-vdW-DF2 made the structures and vibrations, from starts that learned potentials proposed, and r²SCAN+rVV10, optB88-vdW and RPBE are single points on those structures. optB88-vdW is close kin to rev-vdW-DF2, so their agreement shows little, and RPBE has no dispersion, so it binds large fragments too weakly. A star marks what is adsorbed. Each fragment is alone in its cell on a clean face, where a film that grows is crowded and rough. Energies are electronic, with no zero-point energy unless they say so. The slab is Hf60N60, with its lowest 60 atoms held, in a cell of 1.54 nm² by 25 Å, with a dipole correction. Its k-mesh is 2×2 shifted for structures and 3×3 shifted for energies, which are extrapolated from a Gaussian smearing of 0.2 eV. Each energy had a search for lower electronic states. rev-vdW-DF2's also tested for a magnet, and the other methods have spin only where it found one. Wavenumbers are with the slab held still, so by the reduced mass the stretch of a bond to one of its atoms is too low, by up to about half where that atom is much the lighter. Reactants and products are each at their lowest found, and apart, from runs that aren't among those timed here. Atoms count as bonded within 1.22 times the sum of their covalent radii plus 0.1 Å, and hollows of different stacking aren't told apart.", "search": "The learned potential PET-MAD began 18 scans and 40 guesses with the bonds half made, and refined the lowest, which it also tried at 24 other places. Another learned potential climbed from 32 copies of the lowest tops. DFT tried 4 of the lowest paths, and a lower one may exist. Moves between sites and conformers are taken to be faster than the step. One calculator jumped between all these structures, which is the likely cause of any warning on its trajectory's energy.", "known_errors": ["Against 15 barriers of small molecules on Ru, Rh, Ir and NiAl, derived from measurements (three are those of functionals that match molecular beams, one of them RPBE), the mean absolute error was 0.41 eV (46% of the mean size) in rev-vdW-DF2, 0.50 (55%) in r²SCAN+rVV10, 0.35 (39%) in optB88-vdW and 0.16 (18%) in RPBE. On average rev-vdW-DF2 put the 7 from the gas 0.56 eV (77%) too low, the 5 splittings on the surface 0.29 eV (31%) too low and the 3 recombinations 0.28 eV (22%) too high. In rev-vdW-DF2, 29 differences between them of over 0.2 eV (0.87 on average) were 58% off, and 86% had the right sign. So rev-vdW-DF2 missed our pass mark (0.2 eV and 25%, with differences under 50% off and 85% right in sign). RPBE met it. Trends between faces are barely tested. No measured case had a halogen, a precursor or a large ligand, or was on Mo or a silicide.", "In all 26 whole reactions that were checked against tabulated enthalpies (of metal halides, carbonyls and RuO₄), all four methods put the way from the gaseous precursor to the film too far uphill, by a mean 1.6 to 1.9 eV a molecule (47% to 57% of the mean size). Their spread doesn't show this error, and how it's shared among the steps is unknown.", "A random 162 steps were searched again on PET-MAD alone, about three times as hard and from another seed. In rev-vdW-DF2 its top was over 0.1 eV lower (about 14% of a typical barrier) in 24, and that much higher in 11. Only 10 of the lower ones were converged saddles that lead to the products, and those were at most 0.5 eV lower.", "As a test of the program alone, VASP made r²SCAN+rVV10 single points on the same structures for 1099 steps of smaller fragments without spin. Its barriers differed from our DFT code's by a mean 0.004 eV (0.6% of their mean size), and by at most 0.03."], "outcome": "The top is a saddle that was converged on DFT's forces, with a negative curvature along its mode. DFT relaxations from its two sides gave the structures before and after it. Those could stop at 0.05 eV/Å, so either may be a shelf and no true minimum.", "top_above_the_reactants_eV": {"rev-vdW-DF2": 0.11, "r²SCAN+rVV10": 0.11, "optB88-vdW": 0.08, "RPBE": -0.09, "range": "0.20 eV, of values near zero (0.03 eV without RPBE)"}, "reaction_energy_eV": {"rev-vdW-DF2": -0.76, "r²SCAN+rVV10": -0.83, "optB88-vdW": -0.79, "RPBE": -0.81, "range": "0.07 eV, 9% of their mean size (0.07 eV without RPBE)", "signs": "agree"}, "rates": {"about": "By transition-state theory, at kT/h over the highest in free energy of the top and the two sides, with no tunnelling, diffusion or count of equivalent paths. Where two fragments meet, a constant is per site, and is to be multiplied by both coverages. The adsorbate's atoms vibrate harmonically on a rigid slab, with imaginary modes and those under 50 cm⁻¹ raised to that, which understates the entropy of what is loosely bound.", "°C": [200, 300, 400], "forward": {"rev-vdW-DF2_zero_point_change_to_the_top_eV": -0.03, "rev-vdW-DF2_prefactor_over_the_top_at_300_°C_per_s": "1.7e+13", "log10_rate_constant_per_s": {"rev-vdW-DF2": [12.4, 12.6, 12.7], "r²SCAN+rVV10": [12.4, 12.6, 12.7], "optB88-vdW": [12.6, 12.8, 12.9], "RPBE": [13.0, 13.1, 13.1], "range": [0.6, 0.5, 0.4], "range_without_RPBE": [0.2, 0.2, 0.2]}}, "backward": {"rev-vdW-DF2_zero_point_change_to_the_top_eV": -0.03, "rev-vdW-DF2_prefactor_over_the_top_at_300_°C_per_s": "4.4e+12", "log10_rate_constant_per_s": {"rev-vdW-DF2": [3.7, 5.3, 6.4], "r²SCAN+rVV10": [2.9, 4.6, 5.8], "optB88-vdW": [3.6, 5.2, 6.3], "RPBE": [3.7, 5.3, 6.4], "range": [0.8, 0.7, 0.6], "range_without_RPBE": [0.8, 0.7, 0.6]}}}, "in_rev-vdW-DF2": {"apart": {"Hf(HN(CH3)2)(NH2)(Cp)*": "Hf to 4 Hf and 1 N; C to 1 Hf; H to 1 Hf; N to 1 Hf", "Hf(NH2)(Cp)*": "Hf to 4 Hf and 1 N; C to 1 Hf; N to 1 Hf", "HN(CH3)2*": "N to 1 Hf"}, "along_the_path": {"before": {"eV_against_the_top_on_the_structures_mesh": -0.11, "parting_Hf1–N6_Å": 2.51, "bonded": "Hf to 4 Hf and 1 N; C to 1 Hf; H to 1 Hf; N to 1 Hf"}, "top": {"eV_against_the_top_on_the_structures_mesh": 0.0, "parting_Hf1–N6_Å": 3.12, "bonded": "Hf to 4 Hf and 1 N; C to 1 Hf; N to 1 Hf"}, "after": {"eV_against_the_top_on_the_structures_mesh": -0.2, "parting_Hf1–N6_Å": 4.18, "bonded": "Hf to 4 Hf and 1 N; C to 1 Hf; N to 1 Hf"}}, "at_the_top": {"bonds_to_the_slab_Å": {"Hf1–N(s)": [2.12], "Hf1–Hf(s)": [3.13, 3.14, 3.18, 3.23], "C12–Hf(s)": [2.7], "N22–Hf(s)": [2.29]}, "own_bonds_Å": {"C2–N6": 1.46, "N6–C8": 1.46, "Hf1–C12": 2.45, "Hf1–C14": 2.48, "C12–C14": 1.44, "Hf1–C16": 2.55, "C14–C16": 1.42, "Hf1–C18": 2.55, "C16–C18": 1.42, "Hf1–C20": 2.48, "C12–C20": 1.45, "C18–C20": 1.42, "Hf1–N22": 2.19}, "bader_charge_e": -0.09, "bader_charges_e": {"Hf1": 1.41, "C2": 0.33, "N6": -1.0, "C8": 0.32, "C12": -0.33, "C14": -0.16, "C16": -0.15, "C18": -0.13, "C20": -0.17, "N22": -1.33}, "work_function_eV": {"clean": 2.87, "with_it": 2.75}, "d_band_centre_of_the_bonded_atoms_when_clean_eV": 1.44, "largest_move_of_a_slab_atom_Å": 0.12, "wavenumbers_cm-1": "47i 48 55 61 73 76 92 106 117 137 153 175 214 233 243 249 287 305 344 397 457 489 582 585 602 612 716 736 766 797 807 821 855 865 922 961 982 999 1030 1050 1058 1091 1123 1147 1217 1222 1313 1348 1381 1399 1404 1408 1418 1429 1437 1455 1464 1471 2853 2865 2940 2947 2951 2989 2991 3121 3135 3146 3150 3262 3356 3444", "structure_Å": "Hf1 0.00 0.00 2.11; C2 -1.09 3.45 4.23; H3 -1.05 4.55 4.27; H4 -0.93 3.06 5.25; H5 -2.11 3.17 3.91; N6 -0.09 2.87 3.33; H7 -0.32 3.10 2.36; C8 1.25 3.37 3.64; H9 1.55 3.04 4.65; H10 1.32 4.47 3.61; H11 1.96 2.95 2.91; C12 1.98 -1.34 2.64; H13 2.77 -1.84 2.06; C14 0.87 -2.02 3.26; H15 0.52 -3.01 3.00; C16 0.40 -1.20 4.32; H17 -0.45 -1.43 4.96; C18 1.19 -0.03 4.37; H19 1.04 0.80 5.05; C20 2.16 -0.08 3.33; H21 2.96 0.63 3.15; N22 -2.04 0.78 2.24; H23 -2.75 0.06 2.41; H24 -2.23 1.56 2.88; Hf(s) -2.02 1.12 -0.02; Hf(s) 1.18 1.92 -0.06; Hf(s) -1.23 -2.08 -0.04; Hf(s) 1.95 -1.26 -0.06; N(s) -0.05 -0.06 -0.01"}}, "notes": ["Whatever has over nine atoms other than H is in a wider cell than the rest. Each energy is taken against its own cell's clean slab.", "In RPBE the top lies below the reactants or the products, so the barrier is only the rise to the higher of those."], "run_times": ["a search for a fragment's poses with the learned potential PET-MAD (144 atoms): 1,981 s on 16 vCPUs (Intel Xeon).", "a search for a step's saddles with the learned potential PET-MAD (144 atoms): 1,586 s on 16 vCPUs (AMD EPYC).", "rev-vdW-DF2 search for a saddle and its ends in our DFT code, with the learned potential PET-MAD choosing the steps, 2 runs (144 atoms): 1,267 to 3,440 s each on 16 vCPUs (AMD EPYC, Intel Xeon).", "rev-vdW-DF2 relaxation of a slab in our DFT code (120 atoms): 125 s on 16 vCPUs (AMD EPYC).", "a run of our DFT code that needed more memory, 2 runs (120 to 144 atoms): 260 to 1,107 s each on 16 vCPUs (AMD EPYC, Intel Xeon).", "rev-vdW-DF2 single point on a slab in our DFT code, with a search for lower electronic states, 2 runs (120 to 144 atoms): 928 to 1,142 s each on 32 vCPUs (AMD EPYC, Intel Xeon).", "r²SCAN+rVV10 single point on a slab in our DFT code, with a search for lower electronic states, 2 runs (120 to 144 atoms): 600 to 899 s each on 16 vCPUs (AMD EPYC, Intel Xeon).", "optB88-vdW single point on a slab in our DFT code, with a search for lower electronic states, 2 runs (120 to 144 atoms): 204 to 219 s each on 16 vCPUs (AMD EPYC).", "RPBE single point on a slab in our DFT code, with a search for lower electronic states, 2 runs (120 to 144 atoms): 162 to 591 s each on 16 vCPUs (AMD EPYC, Intel Xeon).", "rev-vdW-DF2 single point on a slab in our DFT code, with a search for lower electronic states (120 atoms): 70 s on 16 vCPUs (AMD EPYC).", "searches for saddles and their ends with a learned potential, and not DFT (144 atoms): 39 s on one shared H100.", "rev-vdW-DF2 force constants of an adsorbate by finite differences in our DFT code, 4 runs (144 atoms): 1,802 to 3,242 s each on 16 vCPUs (AMD EPYC, Intel Xeon)."]}